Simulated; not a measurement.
{"formula": "KRhSeS", "space_group": "R3m", "property": "refractive index and optical absorption", "method": {"name": "r²SCAN by independent particles, moved to HSE06's gap, without excitons, local fields, phonons or spin–orbit coupling", "program": "dft", "known_error": "In our tests on 54 crystals with direct gaps over 1.2 eV, it missed the refractive index measured below the gap by 3% on average, while Abbe numbers were about a quarter too high, and absorption near the edge was often only half the measured."}, "notes": ["The onsets share the error of HSE06's gap. In our tests on 13 compounds of Ru, Rh or Os without moments, to which it gave under 2.3 eV, HSE06's gap was always wider than the measured one, by 0.35 eV on average.", "Coordinates of k are in the reciprocal axes of the conventional cell.", "The remaining notes are on the crystal's structure and ground state.", "The gap in r²SCAN is typically 20 to 30% too narrow, by our tests."], "structure": {"cell": {"a": 3.747, "c": 21.329}, "sites": [["K", "3a", 0, 0, 0], ["Rh", "3a", 0, 0, 0.1607], ["Se", "3a", 0, 0, 0.5523], ["S", "3a", 0, 0, 0.7731]], "relaxed_in": "r²SCAN", "starting_structure": "a calculated one from the Alexandria database"}, "values": {"refractive_index_at_long_wavelengths": 2.9, "electronic_permittivity": 8.41, "refractive_index_at_589_nm": 3.46, "refractive_index_at_589_nm_by_polarisation": {"across c": 3.71, "along c": 2.91}, "birefringence_at_long_wavelengths": 0.56, "birefringence_at_589_nm": 0.804, "abbe_number": null, "onset_of_direct_absorption_at_1_per_μm_eV": 2.22, "onset_above_band_gap_eV": 0.2, "onset_of_direct_absorption_at_10_per_μm_eV": 2.52, "direct_absorption_at_589_nm_per_μm": 0, "efficiency_of_an_ideal_solar_cell_0.5_μm_thick_by_direct_absorption_percent": 15.9}, "ground_state": {"method": "r²SCAN", "program": "dft", "energy_above_hull_meV_per_atom": 20, "magnetic_order": "none"}, "notes_on_the_results": {"notes": ["Every transition is moved up by 0.86 eV, which makes the least direct gap 2.21 eV, as in HSE06. The band gap in HSE06 is 2.02 eV, and without phonons nothing is absorbed between the two.", "The transition across r²SCAN's least direct gap, at a point near k = (0, 0.23, 1), is weak: its Kane energy 2|p|²/m is 0.30 eV, as a mean over polarisations (0.11 across c and 0.68 along c). The first transition at that point whose mean Kane energy is 1 eV or more lies 0.81 eV higher.", "The polarisations' onsets lie close together: their spread, from where one reaches 1 per μm to where all do, is 0.07 eV.", "Up to 9 eV, the mean ε₂, smoothed by 0.1 eV, has peaks of 13 at 3.4 eV, 7.5 at 4.9 eV, 7.2 at 5.8 eV and 6.3 at 7.2 eV.", "The mean index rises by 1.0368 from 656 to 486 nm, for an Abbe number of 2.4, which doesn't count, since the crystal absorbs at or near those wavelengths.", "Sunlight (AM1.5G) offers 14.1 mA/cm² above the band gap of 2.02 eV, of which a film 500 nm thick on a mirror, with no reflection at its front, absorbs 10.1 by direct transitions. With only the radiative loss of a perfect absorber with that gap, a film's efficiency would be 15.9%."]}, "run_times": {"this_property": ["HSE06 single point with band energies (4 atoms, 196 k-points, bands at 5 k-points): 26 s on 16 vCPUs (Intel Xeon).", "r²SCAN single point with independent-particle optics (4 atoms, 242 k-points, 121-point k-mesh for the optics, 47 bands, k·p interpolation between the k-points): 9 s on 4 vCPUs (AMD EPYC).", "r²SCAN single point with independent-particle optics (4 atoms, 242 k-points, 1 k-point for the optics, 12 empty bands): 5 s on 4 vCPUs (AMD EPYC).", "Together these used 7.9 vCPU-minutes."]}}